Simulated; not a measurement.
{"formula": "BiOSe", "space_group": "I4/mmm", "property": "quasiparticle band gap", "method": {"name": "G₀W₀ from r²SCAN, without phonons or spin–orbit coupling, but for the values that name the coupling", "program": "dft", "known_error": "In our tests on nine simple compounds of Tl, Pb or Bi, G₀W₀ from r²SCAN was 0.3 eV too wide on average with spin–orbit coupling."}, "notes": ["For the gap with spin–orbit coupling, each band edge is moved as the coupling moves it in r²SCAN.", "The DFT code gives the quasiparticle levels, and our own scripts extrapolate them in plane waves and k-points and interpolate them onto a denser mesh of k-points.", "Coordinates of k are in the reciprocal axes of the conventional cell."], "caution": "Some of these results are doubtful; see the notes after them.", "values": {"band_gap_eV": 1.07, "gap_type": "indirect", "valence_top_at": "near k = (0.26, 0.23, 1)", "conduction_bottom_at": "near k = (0, 0, 0.27)", "least_direct_gap_eV": 1.28, "least_direct_gap_at": "near k = (0.26, 0.24, 1)", "numerical_error_eV": 0.09, "quasiparticle_weight_at_valence_top": 0.76, "quasiparticle_weight_at_conduction_bottom": 0.8, "gap_between_the_same_states_in_r²SCAN_eV": 0.7, "gap_between_the_same_states_with_bare_exchange_eV": 5.5, "band_gap_with_spin_orbit_eV": 0.93, "least_direct_gap_with_spin_orbit_eV": 1.05}, "structure": {"cell": {"a": 3.994, "c": 15.541}, "sites": [["Bi", "4e", 0, 0, 0.1694], ["O", "4d", 0, 0.5, 0.25], ["Se", "4e", 0, 0, 0.4245]], "relaxed_in": "r²SCAN", "starting_structure": "a calculated one from the Alexandria database"}, "ground_state": {"method": "r²SCAN", "program": "dft", "energy_above_hull_meV_per_atom": 39, "band_gap_eV": 0.64, "band_gap_with_spin_orbit_eV": 0.51, "magnetic_order": "none"}, "notes_on_the_results": {"notes": ["In r²SCAN the valence-band top is at a point near k = (0.45, 0, 0.06), where G₀W₀'s band is too near its own top to tell which is higher.", "On 144 k-points, with the screening and the empty bands cut off at 100 eV, G₀W₀'s gap is an unconverged 0.88 eV. Extrapolating the mesh, from 72 and 144 points, changes that by −0.05 eV. Extrapolating the basis, by runs with harder PAW files and cutoffs of up to 260 eV on a coarser mesh, and by a remainder that is fitted to higher cutoffs in small cells, changes it by +0.24 eV. An edge lies between the mesh's points, where the correction is interpolated. The numerical error is about ±0.09 eV, mostly from the basis.", "With the coupling, r²SCAN's least direct gap is 0.62 eV. Its bands are taken not to be inverted, since the states on the gap's two sides don't exchange their weights on the elements."]}, "run_times": {"this_property": ["G₀W₀@r²SCAN quasiparticle energies with their ground state, 5 runs (6 atoms): from 7 s (2×2×2 k-mesh, 319 bands, 100 eV screening cutoff) to 23 s (2×2×2 k-mesh, 1,225 bands, 260 eV screening cutoff) on 4 vCPUs, summing to 66 s.", "G₀W₀@r²SCAN quasiparticle energies with their ground state (6 atoms, 144 k-points, 319 bands, 100 eV screening cutoff): 15 s on 16 vCPUs (AMD EPYC).", "r²SCAN single point with band energies, 3 runs (6 atoms): from 4 s (147 k-points, bands at 8 k-points) to 10 s (243 k-points, bands at 21 k-points) on 4 vCPUs, summing to 22 s.", "r²SCAN+SOC single point with band energies (6 atoms, 147 k-points, with a search for the band edges over many further k-points): 9 s on 16 vCPUs (Intel Xeon).", "r²SCAN+SOC single point with band energies (6 atoms, 147 k-points, bands at 8 k-points): 8 s on 4 vCPUs (AMD EPYC).", "Together these used 13 vCPU-minutes."]}}